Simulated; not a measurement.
{"formula": "CuGa2O4", "space_group": "I4_1/amd", "property": "a calculation that gave no result", "of": {"calculation": "magnetocrystalline anisotropy", "settings": {"functional": "r2SCAN", "self-consistent": false}}, "method": {"name": "magnetocrystalline anisotropy, for the crystal as relaxed in r²SCAN+U (U = 3 eV on Cu)", "program": "dft"}, "notes": ["The remaining notes are on the crystal's structure and ground state.", "In our tests on ten oxides and oxychlorides of divalent Cu, the gap in r²SCAN with a U missed measured ones by 0.4 eV on average, and was from 1.0 too narrow to 0.4 too wide.", "r²SCAN+U can choose the wrong magnetic order, or give one to a crystal that really has none.", "With a U, an order of the d orbitals can distort a crystal far more than it really does."], "caution": "The crystal's structure or ground state is in some doubt; see the notes after the results.", "structure": {"origin_choice": 2, "cell": {"a": 6.036, "c": 7.85}, "sites": [["Cu", "4a", 0, 0.75, 0.125], ["Ga", "8d", 0, 0, 0.5], ["O", "16h", 0, 0.0335, 0.2494]], "relaxed_in": "r²SCAN+U (U = 3 eV on Cu)", "starting_structure": "a calculated one from the Alexandria database"}, "ground_state": {"method": "r²SCAN+U", "program": "dft", "energy_above_hull_meV_per_atom": 51, "magnetic_order": "antiferromagnetic"}, "notes_on_the_results": {"notes": ["The anisotropy is not settled, since the spins' response to spin–orbit coupling could not be solved in second variation. Self-consistent runs, which don't need that response, weren't made.", "The remaining notes are on the crystal's structure and ground state.", "The crystal's relaxation began in space group Fd-3m with 14 atoms in the primitive cell, and didn't keep that symmetry.", "Another structure of this formula, one from the Materials Project in space group Imma, lies 35 meV per atom below the crystal."]}, "run_times": {"this_calculation": ["r²SCAN single point with force-theorem magnetic anisotropy, stopped by an error (28 atoms, 32 k-points, spin-polarised): 53 s on 16 vCPUs (AMD EPYC).", "r²SCAN single point (28 atoms, 32 k-points, spin-polarised): 53 s on 4 vCPUs (Intel Xeon).", "r²SCAN single point (28 atoms, 64 k-points, spin-polarised): 35 s on 16 vCPUs (AMD EPYC).", "pymatgen, Ewald sums of magnetic dipoles: 1 s on 4 vCPUs (AMD EPYC).", "Together these used 27 vCPU-minutes."]}}